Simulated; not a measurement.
{"property": "adsorption energy", "adsorbate": "Si(OEt)4", "adsorbate_name": "tetraethoxysilane", "adsorbate_formula": "C8H20O4Si", "surface": "a free monolayer of WS₂", "series": ["Adsorption of the compounds SiX4 on a free monolayer of WS₂, changing the ligands", "Adsorption of Si(OEt)4 on layered materials, changing the material"], "definition": "The energy of the slab with one adsorbate, less those of the relaxed clean slab and the free adsorbate, so that a negative one means binding. It has no zero-point, thermal or spin–orbit term.", "method": "Plane-wave PAW DFT, with a dipole correction and Gaussian smearing of 0.01 eV, extrapolated to none. r²SCAN+rVV10 relaxed the slabs at a cutoff of 570 eV with a shifted 2×2 mesh. rev-vdW-DF2, RPBE-D3, HSE06-D3 and ωB97M-V are self-consistent single points on those structures, at 510 eV (570 for ωB97M-V). D3 is the dftd3 library's, with zero damping for RPBE and Becke–Johnson damping for HSE06. The free adsorbate is in a box, at Γ, relaxed from a conformer that the learned potential OrbMol chose. The DFT code's cutoffs are the middle of a smooth edge, and its single points have its search for lower electronic states. The slab's runs have no spin, and that with the adsorbate was tested for a magnetic state.", "slab": "The sheet has the bulk crystal's lattice, and one atom is held so that it can't drift. Its cell has 32 S and 16 W, and one adsorbate on one side, which is 0.72 per nm².", "search": "The learned potential PET-MAD with D3 and another learned potential proposed poses from 240 starts and 48 further moves. DFT took a few steps in 10 trials, and went on to relax 4. The search was for the whole molecule, and didn't look for its reactions, whose products may lie much lower. Starts were put in contact, so a barrier may lie between the gas and a structure here.", "known_errors": "Against 9 measured energies of hydrocarbons, N₂ and CO on graphite or graphene, r²SCAN+rVV10 passed our check. It missed them by 0.01 eV on average (3% of their mean), and changes between like cases by 0.02 eV (7%). The other methods' errors in the energies were 6% in rev-vdW-DF2 and 6% in RPBE-D3. None of those adsorbates had Si, so this case counts as unchecked. In 76 adsorptions of molecules on silicon and, less often, its oxide and nitride, mostly weak ones, the mean differences from our values corrected to CCSD(T) were 8% (0.05 eV) for r²SCAN+rVV10, 10% for rev-vdW-DF2, 12% for ωB97M-V, 15% for RPBE-D3 and 17% for HSE06-D3. In 70 random cases, two searches that were at least as thorough as this one differed by over 0.05 eV in five (by up to 1.2 eV, or about 50%), and in a sixth only one of them found a minimum with the molecule whole. So a lower structure is missed in a few per cent or more. In 25 cases, 1.3 to 2 times the area moved the energy by 0.02 eV on average (1%), and 0.19 at most. In 27 cases on nine crystalline faces, a slab half as thick again moved it by 0.01 eV on average (1%) and 0.08 at most, but on rutile TiO₂(110) the thickness moved it by up to 0.3 eV (12%).", "adsorption_energy_eV": {"r²SCAN+rVV10": -0.72, "rev-vdW-DF2": -0.7, "RPBE-D3": -0.83, "HSE06-D3": -1.06, "ωB97M-V": -0.89}, "agreement": "The 5 functionals agree on the sign. They span 0.36 eV, or 50% of r²SCAN+rVV10's value.", "log10_of_the_desorption_rate_per_s": {"about": "Only an estimate, which takes the binding energy for the barrier. Its prefactor of 1e16 per second is assumed, and could be off by two or three powers of ten. Each 0.1 eV of error in the energy is about another, and r²SCAN+rVV10 mostly binds too strongly, so the true rate is probably higher, and may lie outside the range. A reaction may come first.", "150 °C": {"r²SCAN+rVV10": 7, "range_over_the_functionals": [3, 8]}, "300 °C": {"r²SCAN+rVV10": 10, "range_over_the_functionals": [7, 10]}}, "in_r²SCAN+rVV10": {"geometry": {"about": "A bond here is a distance within 0.4 Å of the sum of two covalent radii, or 0.3 Å with H.", "binding": "No atom of it is within bonding distance of the surface, and it has no ordinary hydrogen bond.", "pair_that_comes_nearest_to_a_bond_ang": {"adsorbate H to surface S": 2.86}, "height_of_its_lowest_O_over_the_outermost_S_ang": 3.02, "largest_move_in_the_slab_but_for_H_ang": {"W": 0.01}, "shortest_distance_to_its_periodic_images_ang": 4.93}, "parts_of_the_energy_eV": {"straining_the_slab": 0.0, "straining_the_adsorbate": 0.03, "between_its_periodic_images_without_the_slab": -0.01, "joining_the_two_in_those_shapes": -0.74}, "rVV10's_term_within_the_whole_eV": -0.57, "bader_charges_e": {"net_on_the_adsorbate's_atoms": -0.01}, "dipole_of_the_free_adsorbate_debye": 0.01, "shift_of_the_vacuum_level_on_adsorption_eV": -0.26, "structure": {"about": "In Å, from the slab's nearest atom, with z along the outward normal.", "cell_ang": [[12.682, 0.0, 0.0], [-6.341, 10.983, 0.0], [0.0, 0.0, 27.0]], "adsorbate": ["Si -2.17 -2.02 4.02", "C -0.82 -5.74 3.75", "C -1.08 -4.36 3.19", "O -1.59 -3.52 4.22", "H -1.74 -6.18 4.14", "H -0.09 -5.68 4.57", "H -0.42 -6.40 2.98", "H -1.82 -4.42 2.37", "H -0.17 -3.92 2.78", "C 0.30 0.91 3.47", "C -1.08 0.32 3.31", "O -0.99 -1.11 3.37", "H 0.26 2.00 3.35", "H 0.72 0.68 4.45", "H 0.98 0.51 2.71", "H -1.74 0.68 4.10", "H -1.52 0.60 2.35", "C -4.94 -3.81 3.48", "C -4.79 -2.30 3.42", "O -3.46 -1.92 3.03", "H -4.67 -4.26 2.53", "H -4.31 -4.23 4.26", "H -5.98 -4.07 3.70", "H -5.46 -1.88 2.67", "H -5.03 -1.84 4.38", "C -0.66 -1.13 6.82", "C -2.00 -1.82 6.71", "O -2.66 -1.51 5.48", "H -0.78 -0.05 6.72", "H -0.21 -1.34 7.79", "H 0.02 -1.48 6.04", "H -1.88 -2.91 6.79", "H -2.67 -1.49 7.51"], "nearest_atoms_of_the_slab": ["S 0.00 0.00 0.00", "S -4.75 -2.74 0.00", "S -1.59 -2.73 0.01", "S -3.17 -5.48 0.01", "S -3.17 0.00 0.01", "S 0.00 -5.48 0.01", "S -1.58 2.75 0.01", "S -6.34 -5.48 0.01", "S -6.34 0.00 0.01", "S 1.58 -2.74 0.01", "S 3.17 0.01 0.01", "S 1.59 2.75 0.01", "S -1.58 -8.23 0.01", "S -7.92 -2.74 0.01"]}}, "orbital_levels_from_the_vacuum_eV": {"about": "A thin slab's edges differ from a thick crystal's, and may be those of either face. An empty level within 1.2 eV of the vacuum is left out.", "r²SCAN+rVV10": {"clean_slab_over_the_whole_zone": {"highest_filled": -5.95, "lowest_empty": -3.98}, "free_adsorbate": {"highest_filled": -6.66}, "clean_slab_on_the_mesh": {"highest_filled": -6.01, "lowest_empty": -3.9}, "with_the_adsorbate_on_the_mesh": {"highest_filled": -5.73, "lowest_empty": -3.64, "shares_of_those_on_the_adsorbate": [0.02, 0.0]}}, "HSE06": {"clean_slab_over_the_whole_zone": {"highest_filled": -6.12, "lowest_empty": -3.79}, "free_adsorbate": {"highest_filled": -7.52}, "clean_slab_on_the_mesh": {"highest_filled": -6.19, "lowest_empty": -3.69}, "with_the_adsorbate_on_the_mesh": {"highest_filled": -5.96, "lowest_empty": -3.46, "shares_of_those_on_the_adsorbate": [0.0, 0.0]}}}, "runs_below": "They are those on the slab with its adsorbate, and any that ran out of memory. The references' had like inputs, and are left out with their warnings. The first steps were stopped after six on purpose, which the DFT code can call a failure.", "run_times": ["run in the DFT code that needed more memory, 2 runs: 47 to 1,853 s each on 8 vCPUs (AMD EPYC, Intel Xeon).", "relaxations with a learned potential, and not DFT (81 atoms): 51 s on one shared H100.", "search for poses with the learned potential PET-MAD-S 1.6.0 and D3 (81 atoms): 719 s on 16 vCPUs (Intel Xeon).", "r²SCAN+rVV10 first steps from several poses in the DFT code, 3 runs (81 atoms): 1,293 to 2,439 s each on 8 vCPUs (Intel Xeon).", "r²SCAN+rVV10 relaxation, 3 runs (81 atoms): 88 to 934 s each on 8 vCPUs (Intel Xeon).", "r²SCAN+rVV10 single point, 2 runs (81 atoms): 705 to 1,146 s each on 8 vCPUs (Intel Xeon).", "rev-vdW-DF2 and RPBE single points (81 atoms): 158 s on 8 vCPUs (Intel Xeon).", "HSE06 single point (81 atoms): 1,653 s on 8 vCPUs (Intel Xeon).", "ωB97M-V single point (81 atoms): 2,529 s on 16 vCPUs (AMD EPYC)."]}